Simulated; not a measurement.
{"material": "amorphous Si₆₉Sr₃₁ oxynitride with 35% N", "family": "silicate, aluminate and oxynitride glasses", "design": {"Al": 0, "Mg": 0, "Sr": 31, "La": 0, "Y": 0, "Sc": 0, "Ta": 0, "Ti": 0, "nitrogen": 35}, "nominal_atomic_percent": {"Si": 28.3, "Sr": 12.71, "O": 38.34, "N": 20.65}, "method": "A learned potential (a NEP fitted to r²SCAN) cooled 16 melts of about 398 atoms from 3995 K at 7 K/ps in LAMMPS. Anions were kept from pairing in the melts, and any percentage of N in the name is of the anions. The densities and neighbours are the potential's, at 300 K, over the 16 that stayed amorphous. The mean coordination counts the anions around a cation, which lie within 2.1 Å of Si and 3.3 Å of Sr, or 0.1 Å more for nitrogen. The neighbours are counted in the same way. The rest are means over small cells, which the potential quenched faster. r²SCAN in the DFT code relaxed the atoms without spin, in a cell whose volume the potential had set, and HSE06 was run on the result. A gap lies between a cell's highest filled and lowest empty levels at Γ, so tail and defect states count. The formation energy is from the elements' crystals and O₂ and N₂ molecules, with no correction. The quench is many orders of magnitude faster than any real melt's, and the glass has no hydrogen or pores, so a deposited film may be denser or lighter. This composition may crystallise, unmix or lose nitrogen when it is really melted.", "check_against_measurements": {"summary": "This method's density was compared with 56 measurements on bulk silicate, aluminate and oxynitride glasses, of which 23 were new after the potential's last refit. It was 4% low on average and 11% low at worst, in the only glass with Ta, and a change between two glasses was off by 3.7% (root mean square). Only one glass had Ti, and every one with nitrogen also had Mg, Sr, Sc, Y or La. The number density is the same quantity over the known mean mass, so it has the same errors. No deposited film was compared, and nor was any gap, formation energy or coordination number.", "properties": {"density": {"bar": "met", "least_change_taken_as_resolved": "8%"}, "number density": {"bar": "met", "least_change_taken_as_resolved": "8%"}}}, "density_g_per_cm3": {"mean": 3.313, "standard_error": 0.012}, "atoms_per_nm3": {"mean": 70.962, "standard_error": 0.254}, "mean_coordination": {"mean": 4.907, "standard_error": 0.011}, "formation_energy_ev_per_atom": {"mean": -2.351, "standard_error": 0.005}, "r2scan_gap_ev": {"mean": 3.354, "standard_error": 0.082}, "hse06_gap_ev": {"mean": 4.236, "standard_error": 0.084}, "each_glass_density_g_per_cm3": [3.309, 3.352, 3.333, 3.274, 3.349, 3.346, 3.365, 3.179, 3.323, 3.322, 3.3, 3.288, 3.317, 3.305, 3.372, 3.28], "neighbours": {"Si": {"O": {"number": 2.203, "distance_angstrom": 1.657}, "N": {"number": 1.801, "distance_angstrom": 1.724}}, "Sr": {"O": {"number": 4.888, "distance_angstrom": 2.683}, "N": {"number": 2.028, "distance_angstrom": 2.835}}}, "small_cells": {"asked": 6, "relaxed": 6, "with_hse06": 6, "whose_relaxation_ended_early": 0, "with_crystalline_order": 0}, "run_times": ["a learned potential's quench at 7 K/ps in LAMMPS, 4 melts to a run, 4 runs (397 to 400 atoms): 4,275 to 4,662 s each on 4 vCPUs (AMD EPYC).", "a learned potential's quench of 6 small cells in LAMMPS (78 atoms): 188 s on 4 vCPUs (AMD EPYC).", "r²SCAN relaxation, 6 runs (78 atoms): 23 to 56 s each on 16 vCPUs (AMD EPYC).", "r²SCAN single point, 6 runs (78 atoms): 6 to 10 s each on 16 vCPUs (AMD EPYC).", "HSE06 single point, 6 runs (78 atoms): 14 to 22 s each on 16 vCPUs (AMD EPYC)."]}